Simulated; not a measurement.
{"formula": "C7H9NO", "space_group": "P2_1/c", "property": "spin–orbit splittings at the band edges", "method": {"name": "r²SCAN with spin–orbit coupling", "program": "dft", "known_error": "In our tests on 11 semiconductors with no atom heavier than tellurium, r²SCAN's split-off energies were typically 5% under the measured ones (in Carrier and Wei, arXiv:cond-mat/0403409), while its gaps are usually too narrow, and its spin splittings have had only one test against measurement (Sakano et al., arXiv:1205.3005)."}, "notes": ["The bands, and so the gap, were made self-consistent with spin–orbit coupling, with no atom moved.", "The crystal has an inversion, which with time reversal keeps every level twofold, so no band's spins are split.", "The remaining notes are on the crystal's structure and ground state.", "In a crystal of molecules, the gap in r²SCAN+rVV10 was typically 35 to 45% narrower than by G₀W₀ in our tests."], "values": {"r²SCAN_gap_without_the_coupling_eV": 3.28, "r²SCAN_gap_with_the_coupling_eV": 3.28, "valence_top_at": "Γ", "conduction_bottom_at": "Γ", "valence_spin_splitting_meV": 0, "valence_spin_splitting_coefficient_α_eV_Å": 0, "conduction_spin_splitting_meV": 0, "conduction_spin_splitting_coefficient_α_eV_Å": 0}, "structure": {"cell": {"a": 4.403, "b": 10.318, "c": 14.142, "beta": 92.68}, "sites": [["C", "4e", 0.0289, 0.1745, 0.4419], ["C", "4e", 0.0738, 0.6173, 0.2299], ["C", "4e", 0.1271, 0.697, 0.1531], ["C", "4e", 0.2172, 0.6385, 0.3186], ["C", "4e", 0.329, 0.6991, 0.6666], ["C", "4e", 0.4184, 0.742, 0.3304], ["C", "4e", 0.4726, 0.6768, 0.7548], ["H", "4e", -0.0334, 0.5071, 0.3906], ["H", "4e", 0.0872, 0.0379, 0.2793], ["H", "4e", 0.1348, 0.6565, 0.0037], ["H", "4e", 0.1619, 0.2593, 0.4647], ["H", "4e", 0.183, 0.0918, 0.4398], ["H", "4e", 0.2085, 0.5945, 0.4587], ["H", "4e", 0.3713, 0.096, 0.7356], ["H", "4e", 0.4454, 0.0596, 0.8971], ["H", "4e", 0.4657, 0.2412, 0.6013], ["O", "4e", 0.3736, 0.6198, 0.5909], ["N", "4e", 0.1731, 0.5517, 0.3942]], "relaxed_in": "r²SCAN+rVV10", "starting_structure": "a measured one from the Crystallography Open Database"}, "ground_state": {"method": "r²SCAN+rVV10", "program": "dft", "energy_above_hull_meV_per_atom": 129, "magnetic_order": "none"}, "notes_on_the_results": {"notes": ["Without the coupling, neither edge is a threefold level that lies clear of the other bands, so no split-off energy is given."]}, "run_times": {"this_property": ["r²SCAN single point, 2 runs (72 atoms): 15 s (16 k-points) and 23 s (72 k-points) on 16 vCPUs (Intel Xeon).", "r²SCAN single point with band energies, 2 runs (72 atoms, 16 k-points): 8 s (bands at 5 k-points) and 49 s (bands at 54 k-points) on 16 vCPUs (Intel Xeon).", "r²SCAN+SOC single point with band energies (72 atoms, 16 k-points, with a search for the band edges over many further k-points): 45 s on 16 vCPUs (Intel Xeon).", "Together these used 37 vCPU-minutes."]}}